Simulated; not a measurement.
{"formula": "CaMgSi2", "space_group": "Pnma", "property": "orbital make-up of the electronic states", "method": {"name": "r²SCAN, with Löwdin's projections of the states", "program": "our DFT code", "known_error": "In our tests on 61 crystals, our DFT code and VASP agreed within 0.05 eV on a centre and 1 point on a share nine times in ten, but another choice of orbitals often changes a share by 10 to 60% of itself, and typically moves a centre by 0.1 eV, or by 0.3 for an early metal's d and 0.7 for a metal's p."}, "notes": ["Our DFT code projects the states on free atoms' orbitals, made orthogonal by Löwdin's method, and our own script averages over energy, so counts and shares are approximate.", "A shell's centre is the mean energy of the middle 80% of its filled states, over all its element's atoms, and its marks are the means around their 10% and 90% points. Its count includes its share of the bonds, so a formally empty shell has one too.", "Energies are from the Fermi level, and states are counted down to −17 eV. A shell may have gaps between its marks, so its centre is a mean and needn't be a level. Weight in a distant band can pull a mark far out, and the centre too.", "Densities of states are of both spins, and are converged to about 5%, except beside narrow peaks and in dips. Those at the Fermi level are averaged over about 0.1 eV, so beside a steep edge they take in its tail.", "The rest of the states lies in shells that aren't named, such as most elements' outer s, or in no orbital, as between the atoms. Most metals' empty p shells aren't projected on, so their neighbours' counts and shares take in part of that weight.", "The empty d shell of Ca is projected on for the shares, and not for the counts.", "The d shell of Ca is wide enough to take in part of the neighbours' states, so its weight at the Fermi level can be too high."], "structure": {"cell": {"a": 6.792, "b": 4.399, "c": 11.263}, "sites": [["Ca", "4c", 0.1426, 0.25, 0.1512], ["Mg", "4c", 0.1455, 0.25, 0.4434], ["Si", "4c", 0.0307, 0.25, 0.6671], ["Si", "4c", 0.1772, 0.25, 0.8585]], "relaxed_in": "r²SCAN", "starting_structure": "a calculated one from the Alexandria database"}, "values": {"filled_shells": {"Si 3p": {"electrons_per_atom": 3.6, "centre_eV": -3.52, "lower_mark_eV": -7.3, "upper_mark_eV": -1.4}}, "states_at_the_fermi_level_per_eV_per_atom": 0.19, "mean_states_per_eV_per_atom_in_ranges_from_the_fermi_level": {"−1.5 to 0 eV": 0.2, "−0.3 to 0 eV": 0.2, "0 to 0.3 eV": 0.24, "0 to 1.5 eV": 0.45}, "shares_at_the_fermi_level_percent": {"Si 3p": 38, "Ca 3d": 34, "the rest": 28}, "states_at_the_fermi_level_per_eV_per_atom_of_its_element": {"Ca 3d": 0.26, "Si 3p": 0.15}}, "ground_state": {"method": "r²SCAN", "program": "our DFT code", "energy_above_hull_meV_per_atom": 27, "magnetic_order": "none"}, "notes_on_the_results": {"notes": ["Within 1.5 eV of the Fermi level the density of states, per eV and atom and averaged over about 0.1 eV, is highest (0.57) at the upper end of that range. Within 1.5 eV of the Fermi level it is lowest (0.16) at −0.75 eV."]}, "run_times": {"this_property": ["Our DFT code, r²SCAN single point with density of states, 2 runs (16 atoms, 192 k-points, 900-point k-mesh for the density of states): 37 to 38 s each on 16 vCPUs (AMD EPYC).", "Of these, the runs added for the analysis of the shells (methods run: r²SCAN) used 9.9 vCPU-minutes.", "Of these, the runs added for the analysis of the Fermi level (methods run: r²SCAN) used 10 vCPU-minutes.", "A calculation may also rest on runs that weren't added for it."]}}